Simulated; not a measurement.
{"material": "ZrS₂ on ZrSSe", "family": "stacked monolayers of transition-metal dichalcogenides", "design": {"first": "ZrSSe", "second": "ZrS2"}, "what": "The band offsets of one monolayer on another. The barrier for an electron is the second sheet's conduction edge less the first's, and for a hole the first's valence edge less the second's. Where a sheet's two faces are of different elements, the one named last faces the other sheet. A polar sheet's free structure may be given either way up. No sheet's stability was tested. Structures are Cartesian, in Å.", "method": "Each free sheet is relaxed in r²SCAN+rVV10 within its structure type, after a rough relaxation in PBEsol. Its band edges against the vacuum are HSE06's, with r²SCAN's shift by spin–orbit coupling. A slightly strained common cell, relaxed in r²SCAN+rVV10, adds the dipole that joining makes. It stands for a twisted or incommensurate stack, on which the spacing and binding depend. The sheets' mixing of states and screening of each other are left out, as are excitons, and an alloy is one ordered cell. All is in VASP, without spin polarisation.", "check_against_measurements": {"summary": "Five measured barriers for electrons, all between dichalcogenides of Mo, W or Pt, were missed by 0.07 eV on average, and the difference between two that share a sheet by 0.13 eV, against 0.29 for predicting no change. Three are differences of excitons' energies that neglect their binding, so are probably too small (Baranowski 2017, Catanzaro 2023, Zhao 2024), one is converted from a valence offset (Li 2021, with Goryca 2019's gaps), and the only one from tunnelling spectra was missed by 0.26 eV (Zhang 2025). No polar sheet, no sheet of Zr, Hf or Pd, and no gap or binding energy was checked.", "properties": {"barrier for electrons": {"bar": "missed, with only five measured junctions and four independent changes, where it asks for six of each (their error in a change was 0.13 eV, against 0.29 for predicting none)", "least_change_taken_as_resolved": "0.3 eV"}}, "failed": {"barrier for holes": "an error in a change of 1.12 eV, against a bar of 0.35 and 1.07 for predicting no change, mostly through three doubtful measurements among nine"}}, "caution": "Some of these results are doubtful; see the notes after them.", "first": {"name": "ZrSSe", "formula": "ZrSeS", "structure_type": "octahedra, like CdI₂", "edges_against_the_facing_vacuum_eV": {"r2SCAN": {"valence": -6.253, "conduction": -5.174}, "HSE06": {"valence": -6.505, "conduction": -5.016}, "HSE06_with_spin_orbit_shift": {"valence": -6.389, "conduction": -5.012}}, "edges_in_this_cell's_zone": ["Γ", "M"], "gap_eV": 1.376, "least_direct_gap_eV": 1.981, "vacuum_rise_from_far_to_facing_side_eV": 0.084, "before_relaxing": {"symbols": ["S", "Zr", "Se"], "cell": [[3.6751, 0.0, 0.0], [-1.83755, 3.18273, 0.0], [0.0, 0.0, 17.151943]], "positions": [[-0.0, 2.12182, 7.0], [0.0, 0.0, 8.450097], [1.83755, 1.06091, 10.151943]]}, "relaxed": {"symbols": ["S", "Zr", "Se"], "cell": [[3.73564, 0.0, 0.0], [-1.86782, 3.235159, 0.0], [0.0, 0.0, 17.006284]], "positions": [[-0.0, 2.156773, 7.0], [-0.0, 0.0, 8.38677], [1.86782, 1.078386, 10.006284]]}}, "second": {"name": "ZrS2", "formula": "ZrS2", "structure_type": "octahedra, like CdI₂", "edges_against_the_facing_vacuum_eV": {"r2SCAN": {"valence": -6.782, "conduction": -5.244}, "HSE06": {"valence": -7.099, "conduction": -5.074}, "HSE06_with_spin_orbit_shift": {"valence": -7.056, "conduction": -5.076}}, "edges_in_this_cell's_zone": ["Γ", "M"], "gap_eV": 1.981, "least_direct_gap_eV": 2.562, "vacuum_rise_from_far_to_facing_side_eV": -0.0, "before_relaxing": {"symbols": ["S", "Zr", "S"], "cell": [[3.6751, 0.0, 0.0], [-1.83755, 3.18273, 0.0], [0.0, 0.0, 16.900193]], "positions": [[-0.0, 2.12182, 7.0], [0.0, 0.0, 8.450097], [1.83755, 1.06091, 9.900193]]}, "relaxed": {"symbols": ["S", "Zr", "S"], "cell": [[3.678316, 0.0, 0.0], [-1.839158, 3.185515, 0.0], [0.0, 0.0, 16.88292]], "positions": [[-0.0, 2.123677, 7.0], [-0.0, 0.0, 8.44146], [1.839158, 1.061838, 9.88292]]}}, "alignment": "type II, with electrons in ZrS₂ and holes in ZrSSe, 1.33 eV apart", "barriers_from_first_into_second_eV": {"electron": -0.051, "hole": 0.655}, "stack": {"principal_strains": [[-0.0076, -0.0076], [0.0078, 0.0078]], "spacing_A": 3.351, "rigid_binding_meV_per_A2": 13.71, "rise_of_second_sheet_by_the_dipole_eV": 0.013, "before_relaxing": {"symbols": ["S", "Zr", "Se", "S", "Zr", "Se", "S", "Zr", "Se", "S", "Zr", "Se", "S", "Zr", "Se", "S", "Zr", "Se", "S", "Zr", "Se", "S", "Zr", "S", "S", "Zr", "S", "S", "Zr", "S", "S", "Zr", "S", "S", "Zr", "S", "S", "Zr", "S", "S", "Zr", "S"], "cell": [[9.808035, 0.0, 0.0], [-4.904017, 8.494007, 0.0], [0.0, 0.0, 23.228204]], "positions": [[4.203443, 0.808953, 7.0], [6.305165, 1.21343, 8.38677], [4.904018, 2.831336, 10.006284], [3.502869, 4.449242, 7.0], [5.604591, 4.853719, 8.38677], [4.203444, 6.471625, 10.006284], [0.700574, 2.022383, 7.0], [2.802296, 2.426859, 8.38677], [1.401148, 4.044765, 10.006284], [2.802295, 8.089531, 7.0], [0.0, 0.0, 8.38677], [8.406887, 1.617906, 10.006284], [-0.0, 5.662672, 7.0], [2.101722, 6.067148, 8.38677], [0.700574, 7.685054, 10.006284], [7.005739, 3.235812, 7.0], [-0.700574, 3.640289, 8.38677], [-2.101721, 5.258195, 10.006284], [-3.50287, 6.876101, 7.0], [-1.401148, 7.280578, 8.38677], [2.101722, 0.404477, 10.006284], [2.411722, 5.428195, 16.228204], [1.711148, 7.450578, 14.786744], [0.31, 5.832672, 13.345284], [5.214018, 3.001335, 16.228204], [4.513444, 5.023719, 14.786744], [3.112296, 3.405813, 13.345284], [8.016313, 0.574476, 16.228204], [7.315739, 2.596859, 14.786744], [5.914591, 0.978953, 13.345284], [-1.091148, 4.214765, 16.228204], [-1.791722, 6.237148, 14.786744], [6.615165, 4.619242, 13.345284], [1.711148, 1.787906, 16.228204], [1.010574, 3.810289, 14.786744], [-0.390574, 2.192383, 13.345284], [-0.390574, 7.855054, 16.228204], [3.81287, 1.38343, 14.786744], [-2.492296, 8.259531, 13.345284], [5.914591, 6.641624, 16.228204], [0.31, 0.17, 14.786744], [3.812869, 7.046102, 13.345284]]}, "relaxed": {"symbols": ["S", "Zr", "Se", "S", "Zr", "Se", "S", "Zr", "Se", "S", "Zr", "Se", "S", "Zr", "Se", "S", "Zr", "Se", "S", "Zr", "Se", "S", "Zr", "S", "S", "Zr", "S", "S", "Zr", "S", "S", "Zr", "S", "S", "Zr", "S", "S", "Zr", "S", "S", "Zr", "S"], "cell": [[9.808035, 0.0, 0.0], [-4.904017, 8.494007, 0.0], [0.0, 0.0, 23.238505]], "positions": [[4.205488, 0.808973, 7.0002], [6.303642, 1.212469, 8.399538], [4.905079, 2.831566, 10.034842], [3.501562, 4.44705, 7.0], [5.606163, 4.852558, 8.400334], [4.205578, 6.468253, 10.023879], [0.698293, 2.023302, 7.000174], [2.802367, 2.42912, 8.400505], [1.399904, 4.044648, 10.035498], [2.802162, 8.087777, 7.000323], [-0.000307, 0.000162, 8.402587], [8.403275, 1.615687, 10.030313], [0.00033, 5.662724, 7.001779], [2.101017, 6.065578, 8.40153], [0.7002, 7.684789, 10.035217], [7.004768, 3.237473, 7.00013], [-0.701553, 3.640779, 8.401255], [-2.098741, 5.259935, 10.031348], [-3.501363, 6.876991, 7.000339], [-1.400013, 7.281093, 8.400706], [2.100003, 0.408169, 10.024168], [2.411459, 5.427839, 16.2385], [1.710737, 7.451091, 14.809018], [0.308953, 5.832365, 13.375928], [5.213969, 3.000404, 16.238505], [4.514244, 5.023153, 14.809235], [3.113624, 3.404355, 13.377183], [8.014734, 0.576678, 16.23764], [7.315571, 2.597599, 14.809537], [5.914528, 0.980186, 13.376693], [-1.091826, 4.21591, 16.238155], [-1.791038, 6.236518, 14.809285], [6.610502, 4.617913, 13.380639], [1.712007, 1.786918, 16.237717], [1.012055, 3.810002, 14.810235], [-0.387267, 2.193518, 13.382718], [-0.388009, 7.855595, 16.237289], [3.813504, 1.384694, 14.810171], [-2.491568, 8.255662, 13.389324], [5.915814, 6.640251, 16.237807], [0.309743, 0.170242, 14.808755], [3.810755, 7.05016, 13.388955]]}}, "notes_on_the_results": {"warnings": ["One barrier is too near zero for this method to settle the type of alignment."]}, "run_times": ["r²SCAN+rVV10 relaxation of a free sheet in VASP, on 9×9 k-points, 2 runs (3 atoms): 298 to 398 s each on 16 vCPUs (AMD EPYC, Intel Xeon).", "r²SCAN and HSE06 bands of a free sheet in VASP, on 12×12 k-points, 2 runs (3 atoms): 104 to 125 s each on 16 vCPUs (Intel Xeon).", "r²SCAN bands of a free sheet with spin–orbit coupling in VASP, on 24×24 k-points, 2 runs (3 atoms): 201 to 272 s each on 16 vCPUs (AMD EPYC).", "r²SCAN+rVV10 search for the stack's spacing in VASP, on 3×3 k-points (42 atoms): 435 s on 16 vCPUs (AMD EPYC).", "r²SCAN+rVV10 relaxation of the stack in VASP, on 3×3 k-points (42 atoms): 1,431 s on 16 vCPUs (AMD EPYC).", "r²SCAN+rVV10 energy and dipole of the stack in VASP, on 3×3 k-points (42 atoms): 473 s on 16 vCPUs (AMD EPYC).", "r²SCAN+rVV10 energy and dipole of the stack's lower sheet in VASP, on 3×3 k-points (21 atoms): 519 s on 16 vCPUs (AMD EPYC).", "r²SCAN+rVV10 energy and dipole of the stack's upper sheet in VASP, on 3×3 k-points (21 atoms): 495 s on 16 vCPUs (AMD EPYC)."]}